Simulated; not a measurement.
{"formula": "La2C2Te", "space_group": "C2/c", "property": "optical response and colour of a metal", "method": {"name": "r²SCAN", "program": "dft", "known_error": "In our tests on 21 metals, its reflectance near 633 nm missed the measured one by 4 percentage points in the median, but by 19 to 28 in copper, TiN and AuAl₂, and in an earlier test by 38 in VN."}, "notes": ["The spectrum is that of independent particles, without local fields or spin–orbit coupling. The free electrons' damping isn't calculated, but taken as 0.1 eV. The transitions between bands are smeared by 0.1 eV, and their lifetimes, which would smooth peaks and dips, are left out.", "A reflectance is a flat surface's at normal incidence, and the colour is that of its mirror reflection in daylight. They and ε are means over polarisations. The film is free-standing and has that mean ε, and the sunlight is AM1.5G. The sphere is far smaller than the wavelength, and a value for a range is a mean over photon energy. The dip is the lowest clear local minimum from 390 to 750 nm, and its place is only rough.", "r²SCAN misplaces the f levels of La, so the transitions from or to them are unreliable."], "caution": "The crystal's structure or ground state is in some doubt; see the notes after the results.", "structure": {"cell": {"a": 15.044, "b": 4.395, "c": 7.411, "beta": 101.38}, "sites": [["La", "8f", 0.1485, 0.1985, 0.142], ["C", "8f", 0.2313, 0.3683, 0.5311], ["Te", "4e", 0, 0.7083, 0.25]], "relaxed_in": "r²SCAN", "starting_structure": "a calculated one from the Alexandria database"}, "values": {"unscreened_plasma_energy_of_free_electrons_eV": null, "polarisation_of_plasmon_and_onset": "none, as they are those of the mean ε", "lowest_plasmon_eV": null, "interband_onset_eV": null, "reflectance_percent": {"450 nm": 19, "550 nm": 29, "633 nm": 41, "650 nm": 43}, "permittivity_at_633_nm": {"ε1": 3.0, "ε2": 8.8}, "dip_in_reflectance": {"wavelength_nm": 480, "reflectance_percent": 18}, "interband_ε2": {"0.5 eV": 44, "0.75 eV": 33, "1 eV": 13, "1.25 eV": 8.5, "1.5 eV": 6.7, "2 eV": 8.8, "3 eV": 3.8, "5 eV": 7.0}, "colour_CIELAB": {"L*": 61, "a*": 9, "b*": 17, "C*": 19}, "sunlight_absorbed_by_an_opaque_piece_percent": 58, "daylight_through_a_10_nm_film_percent": 54, "width_of_hyperbolic_range_eV": 0.74, "absorption_of_a_small_sphere_in_water_um2_per_um3": {"400 to 700 nm": 19, "700 to 1350 nm": 9.4}, "mean_interband_ε2_from_800_to_2500_nm": 20}, "ground_state": {"method": "r²SCAN", "program": "dft", "energy_above_hull_meV_per_atom": 15, "magnetic_order": "none"}, "notes_on_the_results": {"notes": ["In this method it is a semimetal, whose few free carriers depend on how the Fermi level is smeared. Their plasma energy comes out about 1.1 eV (1.5 along b, 1.1 along c and 0.4 perpendicular to the bc plane), which is too rough to count as a value, and the plasmon gets none either.", "Up to 8 eV, the mean ε₂ of the transitions between bands has local peaks of 48 at 0.6 eV, 9.2 at 1.8 eV and 7.0 at 6.0 eV. It is already over 1 at 0.3 eV, the lowest energy that is looked at, so no onset is given.", "At 633 nm, by axis, ε is −1.9 + 2.6i along b, 2.0 + 9.3i at 26° from c and 8.9 + 15i at 14° from a. Depending on the polarisation, the reflectance runs from 36 to 44%, a contrast of 8 points.", "Between 0.5 and 5 eV, a small sphere of it in water absorbs with its most prominent peak at 1.92 eV, where its cross-section for each volume is 28 μm² per μm³ and ε is −2.4 + 2.9i for the polarisation that absorbs most. By 5 eV that cross-section has risen further, to 41. The sphere's plasmon needs ε₁ near −3.5 and a small ε₂.", "From 0.84 eV to 1.58 eV the crystal is hyperbolic: ε₁ is negative for one polarisation and positive for another, and in both larger in size than ε₂. The loss matters least at 1.20 eV, where ε is −17 + 8.5i along b and 14 + 1.7i nearly perpendicular to the bc plane. Its lower end is set by the negative ε₁, and just beyond it ε is −45 + 46i along b. Its upper end is set by the negative ε₁, and just beyond it ε is −5.0 + 5.1i along b.", "The remaining notes are on the crystal's structure and ground state.", "The crystal lies 15 meV per atom above another structure of this formula, one from our own calculations in space group C2/m.", "The ground state's bands, in r²SCAN, touch or overlap only slightly, and that functional can close a real gap."]}, "run_times": {"this_property": ["r²SCAN single point with independent-particle optics (10 atoms, 240 k-points, 120-point k-mesh for the optics, 162 bands, k·p interpolation between the k-points): 2.3 min on 4 vCPUs (AMD EPYC)."]}}